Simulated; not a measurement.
{"formula": "Cr3PdP4", "space_group": "Pm", "property": "Bader charges", "method": {"name": "r²SCAN, with Bader's analysis of the density", "program": "our DFT code", "known_error": "In our tests on over 100 crystals, our DFT code's and VASP's mean charges of an element differed by 0.01 e in the median, and by about 0.3 e at most, in perchlorates, where our DFT code's match a calculation with all the electrons."}, "notes": ["Sites are numbered by element in the order of the structure's list, and are given only where an element's atoms differ by 0.05 e or more.", "A Bader charge is not an oxidation state: in a salt it's usually smaller, and in an alloy it also counts how the atoms share the space.", "Our own script averages the atoms' charges, and gives any maximum of the density on a bond between two like atoms of a non-metal or metalloid to those atoms.", "Electrons between the atoms, as in an electride, count as an atom's unless the density has a maximum there.", "The remaining notes are on the crystal's structure and ground state.", "r²SCAN puts the magnetic metals Cr, Fe and Co too low in energy beside many of their compounds, so one that has been made can seem unstable, most of all where that element is among its competing phases.", "r²SCAN can give a metal moments that are too large, or that the real one lacks, and can choose the wrong order."], "caution": "The crystal's structure or ground state is in some doubt; see the notes after the results.", "structure": {"cell": {"a": 5.387, "b": 3.445, "c": 6.035, "beta": 90.18}, "sites": [["Cr", "1a", 0, 0, 0], ["Cr", "1a", 0.4983, 0, 0.9256], ["Cr", "1b", 0.5167, 0.5, 0.5219], ["Pd", "1b", 0.0154, 0.5, 0.4125], ["P", "1a", 0.3245, 0, 0.2883], ["P", "1a", 0.7933, 0, 0.6457], ["P", "1b", 0.2199, 0.5, 0.8029], ["P", "1b", 0.686, 0.5, 0.1387]], "relaxed_in": "r²SCAN", "starting_structure": "a guess, made by putting other elements into another crystal's structure, and relaxing or resizing it with learned potentials"}, "values": {"mean_charges_e": {"Cr": 0.99, "Pd": -0.05, "P": -0.73}, "charges_of_unlike_sites_e": {"Cr1": 1.04, "Cr2": 0.93, "Cr3": 1.02, "P1": -0.61, "P2": -0.73, "P3": -0.85, "P4": -0.74}, "mean_basin_volumes_Å3": {"Cr": 9.7, "Pd": 15.3, "P": 16.9}}, "ground_state": {"method": "r²SCAN", "program": "our DFT code", "energy_above_hull_meV_per_atom": 80, "magnetic_order": "ferrimagnetic", "kind_of_order_is_decided_in_this_method": false}, "notes_on_the_results": {"notes": ["The remaining notes are on the crystal's structure and ground state.", "The magnetic order is undecided, since the lowest states are too close to rank with confidence.", "Against the structure on which the magnetic orders were first compared, the lowest one's relaxation strains the crystal by up to 1.5% and shifts atoms by up to 0.06 Å."]}, "run_times": {"this_property": ["Our DFT code, r²SCAN single point with Bader charges (8 atoms, 768 k-points, spin-polarised): 67 s on 16 vCPUs (AMD EPYC)."]}}